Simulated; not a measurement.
{"formula": "MgZn7O8", "space_group": "Cm", "property": "point defect", "of": {"defect": "Cl on O's site", "site": ["O", "2a", 0.2754, 0, 0.6672]}, "method": {"name": "HSE06 supercell at one k-point, with the atoms held where r²SCAN left them after a search in PBEsol, and corrected for its size", "program": "VASP 6.6.1, with our DFT code for the band gap and the permittivities, and pydefect 0.10.1 for the correction", "known_error": "Twenty donors' levels were 0.13 eV from measured ones on average, but the eight deeper than 0.1 eV were 0.3 off and the worst 1.2."}, "notes": ["A DX centre isn't ruled out, since the search has missed that deep state of charge −1 in other such donors. Only the nearest neighbours are listed, so longer bonds may be left out.", "The remaining notes are on the crystal's structure and ground state.", "The gap of an oxide of Zn, Cd, In or tetravalent Sn in r²SCAN is often half the real one."], "caution": "Some of these results are doubtful; see the notes after them.", "values": {"host_band_gap_eV": 2.82, "stable_charges": [1, 0], "transition_levels": [{"charges": "+1/0", "above_valence_band_eV": 2.77, "below_conduction_band_eV": 0.04, "kind": "shallow donor"}]}, "structure": {"cell": {"a": 10.398, "b": 6.478, "c": 7.649, "beta": 132.82}, "sites": [["Mg", "2a", 0, 0, 0], ["Zn", "2a", 0.0854, 0, 0.6678], ["Zn", "2a", 0.5023, 0, 0.0019], ["Zn", "2a", 0.5832, 0, 0.6656], ["Zn", "4b", 0.2499, 0.2514, 0.4994], ["Zn", "4b", 0.3349, 0.2482, 0.167], ["O", "2a", 0.1894, 0, 0.9999], ["O", "2a", 0.2754, 0, 0.6672], ["O", "2a", 0.6926, 0, 0.0006], ["O", "2a", 0.775, 0, 0.6682], ["O", "4b", 0.0245, 0.2493, 0.166], ["O", "4b", 0.441, 0.2505, 0.5001]], "relaxed_in": "r²SCAN", "starting_structure": "an ordered model of a disordered alloy, made by putting other elements into a structure from the Materials Project or the Crystallography Open Database and relaxing it with the learned potential PET-OMat"}, "ground_state": {"method": "r²SCAN", "program": "our DFT code", "energy_above_hull_meV_per_atom": 12, "magnetic_order": "none"}, "notes_on_the_results": {"notes": ["Charges from +1 to −1 were calculated, in a supercell of 64 atoms whose images lie 10.0 Å apart. There, at one mean-value k-point, away from Γ, VASP relaxed nine defect structures with PBEsol, and then, with r²SCAN, the best at each charge that the defect held. A relaxation stops, often at its first step in the second functional, once it is predicted to gain under 4 meV more in the first or 8 meV in the second, and that gain is counted. One that runs out of steps may have up to 50 meV left. The size correction (after Kumagai and Oba) uses a static permittivity of 8.2 to 9.1 by axis. Of three sites it is on the one that is lowest at a charge of +1, by 0.20 and 0.32 eV in PBEsol. Its other charges were started only there, and on another site its levels may differ. Of the six sites that O has, only three were calculated.", "VASP then ran HSE06 on two of the defect's structures and on the perfect cell, with the atoms held. Those are the states that were stable in r²SCAN or might become so, and the hybrid hasn't tested any other charge. The valence-band top is the perfect cell's highest level, moved by r²SCAN's step from its k-point to the true top, and the gap of 2.8 eV is HSE06's by our DFT code.", "As the Fermi level rises through the gap, the defect's charge goes from +1 to 0. (+1/0) is shallow: no deeper state of its electron was found, and a hydrogen-like model with a calculated band mass of 0.23 free-electron masses binds it by roughly 0.044 eV. No negative state was found to be stable in the gap.", "Counting from the valence-band top, the study from r²SCAN's energies, in the same gap, has (+1/0) shallow, about 0.044 eV from the conduction-band bottom by a hydrogen-like model.", "At a charge of +1, it has 4 Zn at 2.37 Å, where O had 4 Zn at 1.98 Å.", "In HSE06 some of the charge is in a band at a charge of 0, so that state is left out.", "These further numbers aren't settled. A state at a charge of 0 isn't counted, since some of the charge is in a band. If it is counted, then by HSE06's own states, at +1 and 0, (+1/0) lies 0.59 eV inside the conduction band. The energy of so spread an electron depends on the cell. At its one k-point, the perfect crystal's lowest empty level lies 0.96 eV above the conduction-band bottom, and the electron gains up to 0.17 eV by exchange with itself.", "A shallow level's depth isn't the hybrid's own, since the model takes its mass and permittivity from the study in r²SCAN. HSE06 often makes so wide a gap too narrow, by a few tenths of an eV or, in the widest, by over 2 eV, so levels may lie further from one edge or both than is given, and one just inside the true gap may be missed."]}, "run_times": {"this_property": ["Our DFT code, r²SCAN single point (16 atoms, 45 k-points): 9 s on 4 vCPUs (AMD EPYC 9R45).", "Our DFT code, HSE06 single point (16 atoms, 45 k-points): 49 s on 16 vCPUs (Intel Xeon 6975P-C).", "Our DFT code, r²SCAN single point with band energies (16 atoms, 100 k-points, bands at 4 k-points): 26 s on 4 vCPUs (Intel Xeon 6975P-C).", "Our DFT code, r²SCAN DFPT Γ-point phonons, permittivity and Born charges with their ground state (16 atoms, 96 k-points, 336-point k-mesh for the density and further k-points of its own for the field's response): 19 min on 4 vCPUs (Intel Xeon Platinum 8488C).", "pydefect, finite-size charge corrections, 9 runs: 2 to 3 s each on 4 vCPUs, summing to 21 s.", "Its runs, timed or not, include those on the perfect crystal, and the semilocal search for the defect's structures."]}}